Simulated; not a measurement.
{"formula": "Ca2Sb2O7", "space_group": "Imma", "property": "point defect", "of": {"defect": "Cl on O's site", "site": ["O", "8h", 0, 0.0938, 0.2713]}, "method": {"name": "r²SCAN supercell at one k-point, searched from several starting structures in PBEsol, relaxed in VASP, given its energies by single points in our DFT code, corrected for its size, and set against HSE06's band edges", "program": "VASP 6.6.1 for the supercells' structures, with our DFT code for their energies, our DFT code for the band edges and the permittivity, and pydefect 0.10.1 for the correction", "known_error": "Twenty donors' levels were 0.15 eV from measured ones on average, but the seven deeper than 0.1 eV were 0.4 off and the worst 1.4; formation energies were 0.5 eV off for Schottky and Frenkel pairs, nearly all in halides, and a like calculation of neutral oxygen vacancies was 0.8 eV off. All those tests but the oxygen vacancies' had VASP's energies for the supercells, and not our DFT code's. The cells weren't relaxed again in our DFT code, which would usually change the energies only slightly."}, "notes": ["The remaining notes are on the crystal's structure and ground state.", "The gap in r²SCAN is typically 20 to 30% too narrow, by our tests."], "caution": "Some of these results are doubtful; see the notes after them.", "structure": {"cell": {"a": 7.314, "b": 10.228, "c": 7.479}, "sites": [["Ca", "4a", 0, 0, 0], ["Ca", "4c", 0.25, 0.25, 0.25], ["Sb", "4b", 0, 0, 0.5], ["Sb", "4d", 0.25, 0.25, 0.75], ["O", "4e", 0, 0.25, 0.8472], ["O", "8h", 0, 0.0938, 0.2713], ["O", "16j", 0.2086, 0.1182, 0.5634]], "relaxed_in": "r²SCAN", "starting_structure": "a calculated one from the Materials Project"}, "values": {"host_band_gap_eV": 3.78, "stable_charges": [1, 0], "further_charges_may_be_stable": true, "transition_levels": [{"charges": "+1/0", "above_valence_band_eV": null, "below_conduction_band_eV": null}], "formation_energy_with_fermi_level_at_valence_band_top_eV": {"+1": -1.19, "0": null, "-1": 6.25}, "formation_energy_with_fermi_level_in_mid_gap_eV": 0.7, "growth_for_these_energies": {"favours_the_defect": "most", "chemical_potentials_from_elements_at_0_K_eV": {"Cl": -1.44, "O": -1.99}, "in_equilibrium_with": ["solid CaSb₂O₆ from the Materials Project", "solid CaCl₂ from the Materials Project", "solid CaSbO₂Cl from OQMD"]}, "unpaired_electrons": {"+1": 0, "0": 1}}, "ground_state": {"method": "r²SCAN", "program": "our DFT code", "energy_above_hull_meV_per_atom": 0, "magnetic_order": "none"}, "notes_on_the_results": {"notes": ["Charges from +1 to −1 were calculated, in a supercell of 88 atoms whose images lie 10.5 Å apart. There, at one mean-value k-point, away from Γ, VASP relaxed eleven defect structures with PBEsol, and then, with r²SCAN, the best at each charge that the defect held. A relaxation stops, often at its first step in the second functional, once it is predicted to gain under 4 meV more in the first or 8 meV in the second, and that gain is counted. One that runs out of steps may have up to 50 meV left. The size correction (after Kumagai and Oba) uses a static permittivity of 12 to 21 by axis. Of three sites it is on the one that is lowest at a charge of +1, by 1.37 and 1.52 eV in PBEsol. Its other charges were started only there, and on another site its levels may differ.", "Aligned by the mean electrostatic potential, HSE06's valence-band top lies 0.84 eV below r²SCAN's, and its conduction-band bottom 0.29 eV above r²SCAN's, whose gap is 2.65 eV with the supercell's settings. These values leave out spin–orbit coupling, which hardly changes the ground state's gap. Unless it is said below, a deep level stays put while those edges move, so its depth changes by that edge's shift.", "The formation energies and levels are from single points in our DFT code with r²SCAN, at the same k-point, on the structures that VASP relaxed: the perfect cell's and the defect's at charges of +1 and −1, and also as the trapped electron distorts it. The elements' energies are our DFT code's too, as the chemical potentials are. The structures, the spins, the orbitals that decide which states count and the relaxation that follows a capture are VASP's. So are r²SCAN's own gap and band edges above.", "It isn't known whether the defect can turn negative.", "At a charge of +1, it has 1 Sb at 2.45 Å, 3 Ca at 2.55 to 2.66 Å and 2 O at 2.84 Å, where O had 1 Sb at 1.96 Å, 3 Ca at 2.24 to 2.43 Å and 2 O at 2.68 Å. At a charge of 0 the defect has the localised electron. 32% of its orbital is on one Sb, with 25% in all on two O and 10% on one Cl nearby. The Sb's 5 bonds to O, of 1.89 to 1.97 Å, lengthen by between 0.03 and 0.13 Å, and its bond to Cl, of 2.45 Å, lengthens by 0.17 Å.", "At a charge of −1 it or the atoms near it can rearrange, but the best such structure that was found misses being stable by 0.30 eV where it comes nearest: it has 3 Ca at 2.47 to 2.50 Å and 4 O at 2.78 to 2.94 Å, where O had 1 Sb at 1.96 Å and 3 Ca at 2.24 to 2.43 Å (of which 1 Sb is now 3.02 Å away), and lies 1.0 Å off the site.", "The following capture's numbers are only for information, and aren't settled, since the energy of one of its two charges isn't. At a charge of 0 the defect can capture a hole from the valence-band top, which frees 3.36 eV. The atoms then move, by 2.7 amu^½ Å in mass-weighted distance, and give 1.32 eV to phonons, so the emission peaks at 2.04 eV. Of that relaxation, 0.35 eV is the correction for the cell's size, mostly for the ions' polarisation beyond it. The motion and its forces are only those within the cell. By the forces that set off that motion, the phonons' mean energy is 62 meV, and so the Huang–Rhys factor is 21. That makes the band 0.67 eV wide at half its height in the cold, and 0.74 eV at 300 K. The two states' parabolas cross 0.79 eV up, which is the classical barrier to capture without light. Any error in HSE06's gap passes into these energies.", "At a charge of −1 the extra electrons spread widely from each of the search's usual starting structures that settled in PBEsol, whose conduction band lies too low. So three distorted starting structures were relaxed again at a k-point where that band lies 0.92 eV higher. The lowest structure that kept those electrons localised was relaxed in r²SCAN at the usual k-point, and kept them there too.", "At a charge of 0 the electron is loosely trapped. In our tests such ones came out up to 1.1 eV deeper than in HSE06, so that charge's energy and levels aren't settled.", "These numbers aren't settled, and are only for information. With the Fermi level at the valence-band top, the formation energy came out at 2.17 eV at a charge of 0. A localised carrier's energy is from an orbital of the distorted cell without it, and moves with its band edge from r²SCAN to HSE06. Counted from the valence-band top, the runs put the level (+1/0) at 3.36 eV.", "Cl₂ and O₂ are taken as no richer than at 1000 K and 1 bar, and all else is at 0 K. With the Fermi level less than 1.19 eV above the valence-band top its energy is below zero, so it would form until it had pushed the Fermi level back. The supercell's shape and volume were held, and the strain around this Cl reaches its images, so the formation energies may be too high or too low.", "Only the nearest neighbours are listed, so longer bonds may be left out. HSE06 often makes so wide a gap too narrow, by a few tenths of an eV or, in the widest, by over 2 eV, so levels may lie further from one edge or both than is given, and one just inside the true gap may be missed. The edges' error also passes into the formation energies of charged states, and of those with a shallow or localised carrier.", "The remaining notes are on the crystal's structure and ground state.", "Only estimates put some other structures of this formula higher, so one may still be lower. They rest partly on a stored DFT result in our DFT code's r²SCAN+rVV10, shifted by a fit to the scale of our DFT code's r²SCAN, and partly on structures that a learned potential relaxed, and DFT didn't."]}, "run_times": {"this_property": ["Our DFT code, r²SCAN single point, 5 runs: from 6 s (22 atoms, 45 k-points) to 75 s (88 atoms, 1 k-point, charged cell) on 4 vCPUs (Intel Xeon), summing to 3.9 min.", "Our DFT code, HSE06 single point with band energies (22 atoms, 45 k-points, bands at 2 k-points): 1.9 min on 16 vCPUs (AMD EPYC).", "Our DFT code, r²SCAN single point with band energies, 2 runs (22 atoms, 4×4×4 k-mesh): 14 s (bands at 4 k-points) and 29 s (bands at 14 k-points) on 4 vCPUs (Intel Xeon).", "Our DFT code, r²SCAN DFPT Γ-point phonons, permittivity and Born charges with their ground state (22 atoms, 45 k-points, further k-points of its own for the field's response): 55 s on 16 vCPUs (AMD EPYC).", "pydefect, finite-size charge corrections, 15 runs: 2 to 5 s each on 4 vCPUs, summing to 40 s.", "Its runs, timed or not, include those on the perfect crystal, and any on an element, but not those behind its hull of competing phases."]}}